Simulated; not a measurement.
{"formula": "Ca5Bi2As", "space_group": "Pnma", "property": "Bader charges", "method": {"name": "r²SCAN+rVV10, with Bader's analysis of the density", "program": "our DFT code", "known_error": "In our tests on over 100 crystals, our DFT code's and VASP's mean charges of an element differed by 0.01 e in the median, and by about 0.3 e at most, in perchlorates, where our DFT code's match a calculation with all the electrons."}, "notes": ["Sites are numbered by element in the order of the structure's list, and are given only where an element's atoms differ by 0.05 e or more.", "A Bader charge is not an oxidation state: in a salt it's usually smaller, and in an alloy it also counts how the atoms share the space.", "Our own script averages the atoms' charges, and gives any maximum of the density on a bond between two like atoms of a non-metal or metalloid to those atoms.", "The values leave out spin–orbit coupling.", "The remaining notes are on the crystal's structure and ground state.", "Without spin–orbit coupling, the gap in r²SCAN+rVV10 of a compound of Pb, Bi or Po can be far wider than the real one, as it is in PbTe and Bi₂Te₃.", "r²SCAN+rVV10 can choose the wrong magnetic order, or give one to a crystal that really has none."], "caution": "The crystal's structure or ground state is in some doubt; see the notes after the results.", "values": {"mean_charges_e": {"Ca": 1.33, "Bi": -2.09, "As": -2.15}, "charges_of_unlike_sites_e": {"Ca1": 1.29, "Ca2": 1.39, "Ca3": 1.35, "Ca4": 1.31}, "mean_basin_volumes_Å3": {"Ca": 16.3, "Bi": 54.3, "As": 44.9}, "electrons_outside_the_atoms_per_formula_unit": 0.33}, "structure": {"cell": {"a": 12.483, "b": 9.382, "c": 8.201}, "sites": [["Ca", "4c", 0.0032, 0.25, 0.0443], ["Ca", "4c", 0.2157, 0.25, 0.3339], ["Ca", "4c", 0.2947, 0.25, 0.8648], ["Ca", "8d", 0.0704, 0.0397, 0.6859], ["Bi", "8d", 0.1714, 0.5124, 0.07], ["As", "4c", 0.4845, 0.25, 0.0755]], "relaxed_in": "r²SCAN+rVV10", "starting_structure": "a guess, made by putting other elements into another crystal's structure, and relaxing or resizing it with learned potentials"}, "ground_state": {"method": "r²SCAN+rVV10", "program": "our DFT code", "energy_above_hull_meV_per_atom": 0, "magnetic_order": "ferromagnetic", "kind_of_order_is_decided_in_this_method": false}, "notes_on_the_results": {"notes": ["The density has maxima away from the nuclei, whose 0.33 electrons per formula unit belong to no atom.", "The basins leave out 2% of the cell, where the density is under 0.001 electrons per bohr³ or belongs to no atom.", "The remaining notes are on the crystal's structure and ground state.", "The magnetic order is undecided, since a rougher run with opposed spins, which are slight within the atomic spheres, ended near or below parallel spins and wasn't followed up.", "The ground state's band edges weren't searched for again with spin–orbit coupling, so its gap with that may be too wide."]}, "run_times": {"this_property": ["Our DFT code, r²SCAN+rVV10 single point with Bader charges (32 atoms, 54 k-points, spin-polarised): 2.2 min on 16 vCPUs (Intel Xeon)."]}}